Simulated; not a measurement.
{"material": "amorphous SiO₂/largely crystalline HfO₂ with an oxide layer of 75% Ga and 25% Ge", "family": "dipole layers between amorphous silica and largely crystalline hafnia", "design": {"dopant": "Ge", "codopant": "Ga", "share": 75}, "added_cations_1e14_per_cm2": {"Ga": 5.44, "Ge": 1.81}, "method": "Learned potentials made this structure. NEP89 quenched the two films, and PET-MAD relaxed them, and then, with every mass set to 25 u, melted the middle of the stack at 5000 K, held it at 3200 K for 4.5 ps, cooled it to 1400 K in 9 ps and then to 100 K, and relaxed it. r²SCAN at 500 eV (PAW, Γ point, dipole correction) then relaxed it for up to 12 steps, towards 0.12 eV/Å. Atoms tagged 0 stayed where the potentials put them, and those tagged 2 moved as one body. The undoped stacks' and crystalline oxides' values were calculated beforehand in the DFT code, with the same PAW files. A threshold shift is the vacuum step of a blank, which is the same stack with a layer of HfO₂, less this stack's.", "check_against_measurements": "This method missed its check: for six elements, differences between mean shifts were 0.32 V off, where 0.25 was allowed and predicting no change gives 0.44. That supports a large change's direction, and not its size. The other quantities are unchecked. No measured shift was compared for Ga. No measured shift was compared for Ge.", "limits": "There is no silicon channel, gate metal or fixed charge, and the layer was put at the interface by hand. The potentials have no explicit long-range electrostatics. PET-MAD's energies favour large dipoles more than r²SCAN's do, so it probably exaggerates differences between layers. The slab's free faces can set its gap. The melt's height is fixed by an assumed volume for each oxide, which the added thickness mostly repeats.", "note": "This is one small glass. Its step scatters from glass to glass by 0.6 to 1.2 V, depending on the layer, so only the mean of many is a prediction. A state's shares are as the DFT code divides it among the atoms, and another division would give other shares.", "zero_of_the_shifts": "The blank only adds HfO₂ to HfO₂, which should shift nothing, yet its vacuum step lies 0.26 ± 0.05 V from that of the stack with no layer, for an unknown cause. So the zero of these shifts is unsure by about that much, and those from the blank were mostly more negative than the measured ones.", "threshold_shift_of_all_cells_V": {"mean": 0.175, "standard_error": 0.072, "cells": 128, "mean_from_the_stack_with_no_layer": 0.44}, "r2SCAN": {"vacuum_step_hafnia_less_silica_eV": -2.661, "slab_gap_eV": 3.62, "highest_filled_state_shares": {"O": 0.95, "Si": 0.03, "Hf": 0.01, "Ga": 0.0, "Ge": 0.01}, "lowest_empty_state_shares": {"O": 0.39, "Si": 0.0, "Hf": 0.6, "Ga": 0.01, "Ge": 0.0}, "threshold_shift_V": 1.043, "largest_force_left_eV_per_angstrom": 0.102, "dopants": {"Ga": {"effective_coordination_number": 4.09, "oxygen_bond_angstrom": 1.867, "share_of_its_oxygens_on_Si": 0.21, "share_of_its_oxygens_on_Hf": 0.58}, "Ge": {"effective_coordination_number": 4.41, "oxygen_bond_angstrom": 1.784, "share_of_its_oxygens_on_Si": 0.11, "share_of_its_oxygens_on_Hf": 0.56}}, "Si_O_Si_bridges": 43, "oxygens_on_one_Si": 10, "O_O_bonds": 0}, "structure_from_the_learned_potentials": {"cell_angstrom": [10.5, 10.5, 29.0], "elements": "O O O O Si O Si O O O O O Si O O Si Si Si O Si Si O O O Si O Si O O Si O O O Si O O O O O Si Si O O Si O O O O O Si Si O O O O O O Si Si O Si O O O Si Si O O Si O O Si O O Hf Hf O O O O O O O O O Hf Hf O Hf O Hf Hf Hf Hf O O Hf O Hf O O O O O O O O Hf Hf O Hf Hf Hf O O O Hf O O O O O O Hf O Hf O O O O O O Hf Hf O O O Hf O O O O Hf Hf O O O O O O Ga Ga O O O Ga Ge O O Ge Ga Ga Ga O O", "tags": "101100001101111010111001000011101101111100010001011101000000111001010010112112121122211212111222212212111212222211222221211211111212212111122212111111111111111111111", "positions_angstrom": [[2.672, 7.756, 10.604], [8.443, 6.073, 7.944], [7.171, 8.266, 11.883], [5.023, 7.758, 13.376], [9.724, 2.888, 8.426], [2.887, 0.908, 8.13], [4.263, 3.494, 7.098], [10.034, 6.24, 5.935], [0.678, 9.282, 10.253], [10.14, 6.482, 14.39], [4.219, 4.968, 6.431], [9.738, 6.412, 10.511], [3.332, 1.89, 9.379], [5.118, 7.064, 10.603], [3.292, 5.219, 16.693], [7.697, 0.242, 5.956], [1.054, 0.7, 13.017], [8.454, 5.959, 6.311], [4.855, 9.482, 11.581], [2.226, 3.146, 11.834], [5.556, 8.016, 11.865], [3.634, 6.554, 8.293], [2.22, 6.694, 6.129], [10.41, 1.463, 12.149], [1.938, 1.7, 7.044], [7.77, 4.581, 5.721], [6.352, 8.117, 6.215], [4.83, 7.526, 6.071], [7.635, 4.849, 10.206], [5.012, 10.076, 10.083], [7.967, 2.723, 11.773], [3.028, 2.708, 6.342], [8.894, 8.814, 9.108], [8.931, 5.526, 9.433], [8.655, 2.882, 7.238], [9.329, 1.892, 9.682], [8.93, 1.525, 16.229], [3.634, 5.487, 13.693], [1.866, 9.998, 12.295], [9.021, 1.601, 11.254], [7.491, 9.409, 8.599], [9.236, 10.458, 5.512], [0.541, 7.594, 8.029], [1.569, 8.622, 11.435], [6.641, 9.567, 5.483], [3.904, 3.24, 8.69], [10.012, 4.357, 9.06], [4.237, 9.065, 9.061], [6.643, 8.289, 7.798], [3.901, 7.548, 9.582], [7.554, 4.318, 11.765], [0.924, 7.563, 12.398], [7.672, 0.173, 7.59], [9.27, 9.081, 13.358], [0.144, 10.117, 7.797], [0.609, 8.67, 5.628], [5.844, 3.1, 6.927], [0.024, 8.908, 8.877], [0.727, 7.261, 6.429], [7.322, 1.73, 5.403], [7.913, 9.559, 12.58], [2.165, 2.288, 10.452], [3.748, 3.662, 11.903], [1.306, 0.767, 5.872], [0.179, 10.134, 6.166], [4.623, 4.363, 13.073], [0.671, 2.4, 7.845], [8.357, 0.151, 11.488], [3.73, 6.478, 6.695], [7.495, 7.1, 5.669], [4.5, 1.086, 10.126], [7.357, 3.101, 6.31], [7.463, 7.511, 14.711], [10.34, 1.881, 19.863], [7.459, 7.103, 23.169], [1.275, 3.573, 19.534], [0.752, 0.401, 14.562], [8.606, 1.853, 23.596], [4.104, 0.142, 14.631], [8.933, 3.605, 21.784], [5.103, 1.863, 19.923], [3.113, 3.668, 18.69], [3.356, 5.35, 23.594], [0.959, 3.6, 21.591], [0.92, 8.853, 23.549], [1.224, 0.007, 19.326], [9.188, 2.098, 18.076], [8.608, 8.851, 23.597], [6.456, 3.501, 19.379], [6.207, 3.605, 21.584], [3.876, 8.924, 17.6], [3.774, 1.767, 18.17], [0.944, 7.214, 19.544], [7.459, 3.603, 23.17], [3.362, 8.857, 23.593], [6.166, 8.855, 23.538], [4.798, 8.855, 22.063], [5.517, 5.586, 15.608], [10.05, 8.854, 22.074], [3.361, 1.854, 23.592], [5.767, 8.609, 16.473], [3.678, 3.603, 21.776], [10.313, 8.946, 19.953], [9.391, 8.922, 16.106], [2.236, 5.715, 19.395], [3.682, 7.104, 21.784], [10.47, 3.754, 18.0], [4.798, 1.855, 22.063], [7.462, 0.102, 23.17], [0.917, 1.855, 23.551], [10.05, 1.854, 22.075], [2.212, 3.602, 23.173], [6.344, 0.021, 19.484], [5.111, 0.148, 17.929], [8.931, 7.106, 21.778], [6.161, 5.354, 23.541], [2.212, 7.103, 23.174], [6.208, 7.102, 21.582], [0.96, 7.106, 21.59], [5.04, 5.202, 19.784], [3.681, 0.106, 21.776], [3.359, 2.438, 16.26], [4.772, 3.215, 14.295], [2.216, 0.103, 23.175], [4.579, 6.996, 18.232], [6.299, 7.074, 19.417], [2.292, 8.604, 19.073], [7.593, 1.619, 19.274], [2.285, 1.698, 19.631], [0.914, 5.358, 23.542], [6.917, 10.193, 13.693], [8.604, 5.356, 23.593], [4.795, 5.353, 22.065], [10.419, 5.855, 12.366], [6.166, 1.856, 23.537], [7.445, 6.583, 17.723], [10.319, 5.341, 20.003], [8.987, 5.346, 18.44], [2.588, 0.101, 17.716], [8.934, 0.103, 21.784], [0.96, 0.102, 21.594], [6.209, 0.103, 21.584], [5.439, 9.285, 14.596], [10.046, 5.357, 22.069], [5.381, 3.265, 17.688], [10.046, 7.129, 18.076], [2.203, 1.982, 13.129], [8.632, 5.066, 12.662], [7.561, 5.364, 19.863], [5.175, 8.826, 19.934], [9.984, 0.159, 15.798], [3.786, 6.426, 15.24], [1.112, 4.254, 12.077], [7.603, 8.943, 18.984], [6.076, 4.611, 12.416], [4.65, 3.925, 16.108], [3.695, 5.383, 18.468], [7.936, 3.713, 17.938], [3.334, 8.069, 15.878], [9.166, 7.851, 14.637], [3.514, 1.797, 14.557], [9.239, 8.844, 18.1], [6.595, 6.925, 16.165], [10.229, 0.028, 17.888], [6.571, 10.013, 9.752]]}, "structure_after_r2SCAN": {"cell_angstrom": [10.5, 10.5, 29.0], "elements": "O O O O Si O Si O O O O O Si O O Si Si Si O Si Si O O O Si O Si O O Si O O O Si O O O O O Si Si O O Si O O O O O Si Si O O O O O O Si Si O Si O O O Si Si O O Si O O Si O O Hf Hf O O O O O O O O O Hf Hf O Hf O Hf Hf Hf Hf O O Hf O Hf O O O O O O O O Hf Hf O Hf Hf Hf O O O Hf O O O O O O Hf O Hf O O O O O O Hf Hf O O O Hf O O O O Hf Hf O O O O O O Ga Ga O O O Ga Ge O O Ge Ga Ga Ga O O", "tags": "101100001101111010111001000011101101111100010001011101000000111001010010112112121122211212111222212212111212222211222221211211111212212111122212111111111111111111111", "positions_angstrom": [[2.726, 7.696, 10.591], [8.443, 6.073, 7.944], [7.268, 8.213, 11.788], [5.152, 7.612, 13.297], [9.724, 2.888, 8.426], [2.887, 0.908, 8.13], [4.263, 3.494, 7.098], [10.034, 6.24, 5.935], [0.694, 9.223, 10.259], [10.274, 6.336, 14.326], [4.219, 4.968, 6.431], [9.768, 6.414, 10.487], [3.349, 1.875, 9.361], [5.191, 7.031, 10.522], [3.446, 5.008, 16.55], [7.697, 0.242, 5.956], [1.157, 0.645, 12.924], [8.454, 5.959, 6.311], [4.934, 9.419, 11.589], [2.294, 3.093, 11.762], [5.655, 7.944, 11.79], [3.634, 6.554, 8.293], [2.22, 6.694, 6.129], [10.481, 1.413, 12.119], [1.938, 1.7, 7.044], [7.77, 4.581, 5.721], [6.352, 8.117, 6.215], [4.83, 7.526, 6.071], [7.671, 4.825, 10.187], [5.03, 10.067, 10.103], [8.044, 2.678, 11.772], [3.028, 2.708, 6.342], [8.895, 8.816, 9.111], [8.945, 5.53, 9.414], [8.655, 2.882, 7.238], [9.361, 1.876, 9.668], [9.049, 1.311, 16.059], [3.691, 5.342, 13.585], [1.977, 9.951, 12.213], [9.086, 1.562, 11.229], [7.491, 9.409, 8.599], [9.236, 10.458, 5.512], [0.541, 7.594, 8.029], [1.625, 8.562, 11.404], [6.641, 9.567, 5.483], [3.904, 3.24, 8.69], [10.012, 4.357, 9.06], [4.247, 9.071, 9.077], [6.643, 8.289, 7.798], [3.943, 7.535, 9.556], [7.634, 4.269, 11.728], [1.007, 7.505, 12.392], [7.672, 0.173, 7.59], [9.389, 8.988, 13.266], [0.144, 10.117, 7.797], [0.609, 8.67, 5.628], [5.844, 3.1, 6.927], [0.024, 8.908, 8.877], [0.727, 7.261, 6.429], [7.322, 1.73, 5.403], [8.023, 9.484, 12.503], [2.145, 2.244, 10.396], [3.823, 3.589, 11.756], [1.306, 0.767, 5.872], [0.179, 10.134, 6.166], [4.696, 4.251, 12.945], [0.671, 2.4, 7.845], [8.446, 0.101, 11.44], [3.73, 6.478, 6.695], [7.495, 7.1, 5.669], [4.484, 1.067, 10.162], [7.357, 3.101, 6.31], [7.592, 7.394, 14.541], [10.557, 1.648, 19.67], [7.694, 6.859, 22.958], [1.485, 3.352, 19.327], [0.929, 0.324, 14.478], [8.841, 1.609, 23.386], [4.218, -0.034, 14.558], [9.168, 3.361, 21.573], [5.33, 1.628, 19.723], [3.34, 3.44, 18.542], [3.591, 5.106, 23.384], [1.194, 3.356, 21.38], [1.155, 8.609, 23.339], [1.429, -0.204, 19.14], [9.396, 1.878, 17.88], [8.843, 8.607, 23.386], [6.673, 3.272, 19.171], [6.442, 3.361, 21.374], [4.064, 8.713, 17.469], [3.974, 1.546, 17.981], [1.159, 6.977, 19.333], [7.694, 3.359, 22.96], [3.597, 8.613, 23.382], [6.401, 8.611, 23.327], [5.033, 8.611, 21.853], [5.646, 5.4, 15.433], [10.285, 8.61, 21.864], [3.596, 1.61, 23.382], [5.91, 8.382, 16.345], [3.913, 3.359, 21.565], [10.513, 8.703, 19.75], [9.547, 8.741, 15.968], [2.449, 5.479, 19.239], [3.917, 6.86, 21.573], [10.694, 3.516, 17.783], [5.033, 1.611, 21.853], [7.697, -0.142, 22.959], [1.152, 1.611, 23.341], [10.284, 1.61, 21.865], [2.446, 3.358, 22.963], [6.559, -0.197, 19.269], [5.318, -0.052, 17.726], [9.166, 6.862, 21.568], [6.396, 5.11, 23.33], [2.446, 6.859, 22.964], [6.443, 6.858, 21.372], [1.196, 6.862, 21.379], [5.272, 4.964, 19.6], [3.916, -0.138, 21.566], [3.516, 2.248, 16.114], [4.865, 3.057, 14.118], [2.451, -0.141, 22.965], [4.774, 6.756, 18.078], [6.519, 6.847, 19.199], [2.498, 8.384, 18.932], [7.812, 1.386, 19.076], [2.495, 1.479, 19.454], [1.149, 5.114, 23.331], [7.054, 10.104, 13.646], [8.839, 5.112, 23.383], [5.03, 5.109, 21.855], [10.507, 5.788, 12.283], [6.4, 1.612, 23.326], [7.636, 6.348, 17.501], [10.529, 5.105, 19.788], [9.198, 5.119, 18.219], [2.779, -0.118, 17.555], [9.169, -0.141, 21.574], [1.195, -0.142, 21.384], [6.444, -0.141, 21.373], [5.588, 9.146, 14.491], [10.28, 5.113, 21.859], [5.588, 3.067, 17.488], [10.268, 6.901, 17.86], [2.31, 1.914, 13.033], [8.714, 5.023, 12.622], [7.791, 5.152, 19.656], [5.386, 8.605, 19.717], [10.121, -0.032, 15.624], [3.9, 6.252, 15.127], [1.19, 4.196, 12.036], [7.818, 8.71, 18.793], [6.149, 4.554, 12.346], [4.801, 3.736, 15.933], [3.908, 5.15, 18.305], [8.146, 3.485, 17.753], [3.432, 7.862, 15.8], [9.296, 7.709, 14.496], [3.643, 1.621, 14.406], [9.457, 8.619, 17.921], [6.746, 6.721, 15.965], [10.425, -0.173, 17.712], [6.583, 10.037, 9.751]]}, "run_times": ["melt and quench of 2 cells with the learned potential PET-MAD, 64 runs (165 atoms): 2,608 to 5,691 s each on 4 vCPUs (AMD EPYC, Intel Xeon).", "r²SCAN relaxation, 128 runs (165 atoms): 103 to 816 s each on 16 vCPUs (AMD EPYC, Intel Xeon).", "HSE06 single point, 4 runs (165 atoms): 396 to 759 s each on 16 vCPUs (AMD EPYC)."]}